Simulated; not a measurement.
{"formula": "LaSbS2Br2", "space_group": "P2_1/c", "property": "relaxed structure and ground state", "method": {"name": "BLYP", "program": "dft", "in_general": "The crystal is relaxed with density functional theory in a plane-wave PAW code, using BLYP, a GGA functional, with spin. DFT starts from a learned potential's guess (PET-MAD or PET-OMat) where that lies near the starting structure, and from the starting structure too where the guess goes far. A few collinear magnetic orders are tried wherever a moment survives, and the relaxation keeps the starting symmetry unless such an order lowers it. All this is at 0 K, for perfectly ordered crystals, without zero-point energy, spin–orbit coupling, a Hubbard U or long-range dispersion forces."}, "caution": "Some of these results are doubtful; see the notes after them.", "values": {"volume_Å3_per_atom": 39.68, "density_g_per_cm3": 3.38, "formation_energy_eV_per_atom": -1.366, "band_gap_eV": 2.31, "least_direct_gap_eV": 2.31, "magnetic_order": "none"}, "structure": {"cell": {"a": 8.879, "b": 9.555, "c": 23.598, "beta": 107.95}, "sites": [["La", "4e", 0.1143, 0.1407, 0.2424], ["La", "4e", 0.3741, 0.6402, 0.2447], ["Sb", "4e", 0.24, 0.6728, 0.9053], ["Sb", "4e", 0.242, 0.0444, 0.9063], ["S", "4e", 0.033, 0.6415, 0.4029], ["S", "4e", 0.1746, 0.6681, 0.7955], ["S", "4e", 0.1757, 0.05, 0.7962], ["S", "4e", 0.4515, 0.6423, 0.4286], ["Br", "4e", 0.0379, 0.6403, 0.1531], ["Br", "4e", 0.3347, 0.5458, 0.6853], ["Br", "4e", 0.335, 0.1732, 0.6855], ["Br", "4e", 0.4391, 0.1402, 0.3452]], "relaxed_in": "BLYP", "starting_structure": "a measured one from the Crystallography Open Database", "before_relaxation": {"space_group": "P2_1/c", "cell": {"a": 8.785, "b": 9.236, "c": 17.372, "beta": 104.09}, "sites": [["La", "4e", 0.1139, 0.1351, 0.2366], ["La", "4e", 0.3776, 0.6301, 0.2555], ["Sb", "4e", 0.2269, 0.6602, 0.946], ["Sb", "4e", 0.2304, 0.0446, 0.9536], ["S", "4e", 0.027, 0.6493, 0.4481], ["S", "4e", 0.1606, 0.666, 0.804], ["S", "4e", 0.1632, 0.0655, 0.8117], ["S", "4e", 0.4266, 0.6484, 0.448], ["Br", "4e", 0.0549, 0.6247, 0.1274], ["Br", "4e", 0.3385, 0.5607, 0.6593], ["Br", "4e", 0.3421, 0.1756, 0.6652], ["Br", "4e", 0.4224, 0.1276, 0.3679]]}}, "measured": ["Measured at an unlisted temperature: a = 8.785 Å, b = 9.236 Å, c = 17.372 Å and β = 104.09° (Gout et al., Journal of Solid State Chemistry 158, 218, 2001; COD 1526152). The relaxed volume is 39.3% larger. In the measured cell, the relaxed fractional coordinates put the farthest atom 0.85 Å from its measured place. One La atom's 5 nearest S in the measured crystal lie at a mean of 3.04 Å, and in the relaxed one the same atoms lie at a mean of 3.15 Å. One Sb atom's 3 nearest S in the measured crystal lie at a mean of 2.46 Å, and in the relaxed one the same atoms lie at a mean of 2.51 Å. Either the calculation or the measurement may be at fault, since published coordinates are often much less sure than the cell."], "notes_on_the_results": {"notes": ["Relaxed LaSbS₂Br₂: space group P2_1/c, 48 atoms in the primitive cell, 39.68 Å³ per atom, 3.38 g/cm³", "Neighbours: La1 has 5 S at 3.05 to 3.27 Å and 4 Br (1 at 3.14, 1 at 3.16 and 2 at 3.23 Å). La2 has 2 S at 3.03 and 3.04 Å and 6 Br at 3.07 to 3.29 Å. Sb1 and Sb2 have 3 S at 2.47 to 2.55 Å [SbS₃ trigonal pyramid]. S1 has 2 Sb at 2.54 and 2.55 Å (88° apart) and 1 La at 3.27 Å. S2 and S3 have 1 Sb at 2.47 to 2.48 Å and 3 La at 3.03 to 3.20 Å. S4 has 2 Sb at 2.51 Å (90° apart). Br1 and Br4 have 2 La at 3.07 to 3.16 Å (90 to 92° apart). Br2 and Br3 have 3 La at 3.15 to 3.29 Å. The shortest Sb–Sb distance is 3.55 Å.", "The strongest bonds, judged by their lengths, form layers, and the shortest contact between those is Sb–S at 4.11 Å.", "DFT ends in this structure from a learned potential's guess, which lay near the starting structure.", "Formation energy: −1.366 eV per atom, from double hcp La (space group P6_3/mmc), rhombohedral Sb (space group R-3m), orthorhombic S₈ (space group Fddd) and solid Br₂ (space group Cmce).", "Magnetism: no moments survive from a start with parallel spins.", "Band gap (BLYP): 2.31 eV, direct, at a point near k = (0.32, 0.02, −0.75). The valence bands are as high at the zone-boundary point k = (0, 0, 0.5), to within 0.01 eV. Here k is in the reciprocal axes of the conventional cell."], "on_the_method": {"caveats": ["Its layers, chains or molecules are all but unbound in this functional, so its volume probably depends on where the relaxation stopped."]}}, "run_times": {"this_calculation": ["The learned potential PET-MAD, first guess at the structure, which DFT may not use (48 atoms): 16 s on 4 vCPUs (AMD EPYC).", "BLYP single point (48 atoms, 12 k-points, spin-polarised): 25 s on 16 vCPUs (Intel Xeon).", "BLYP relaxation, 3 runs (48 atoms): from 12 s (9 k-points, 2 steps) to 99 s (12 k-points, 16 steps) on 16 vCPUs, summing to 2.6 min.", "BLYP single point with band energies, 3 runs (48 atoms, 9 k-points): from 42 s (bands at 44 k-points) to 77 s (bands at 26 k-points) on 16 vCPUs (Intel Xeon), summing to 2.7 min.", "Together these used 93 vCPU-minutes."]}}